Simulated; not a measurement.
{"formula": "HfAgAu4", "space_group": "C2/m", "property": "relaxed structure and formation energy", "method": {"name": "r²SCAN", "program": "our DFT code", "known_error": "On alloys and other crystals with few anions or none in our tests, it missed measured formation enthalpies by 0.05 eV per atom and volumes by 1.5% on average. Its competing phases and elements may have used any of our builds. Put on one zero, their energies agreed within 0.13 meV per atom in nine of ten, but about one magnetic run in fifty ended in another state."}, "notes": ["The values with spin–orbit coupling rest on a further run, with no atom moved. All the others leave it out. In our tests on six compounds, our DFT code and VASP differed by 0.01 eV per atom on average in the coupling's effect on the formation energy.", "The hull is built from a list of measured and predicted phases of these elements, in the same method. Most of those were relaxed by a learned potential and then loosely by DFT, which in a few left the potential's cell as it was.", "In our tests the cohesive energies of 22 transition metals missed by 0.4 eV per atom on average, and a compound carries its elements' errors in proportion.", "The states at the Fermi level are averaged over about 0.1 eV.", "A label such as Au1 counts that element's sites, in the structure's order.", "The formation energy is relative to hcp Hf, fcc Ag and fcc Au.", "Our list of phases has no other structure of this formula, so none was compared."], "values": {"formation_energy_eV_per_atom": -0.315, "energy_above_hull_meV_per_atom": 51, "cohesive_energy_eV_per_atom": 4.14, "band_gap_eV": 0.0, "states_at_fermi_level_per_eV_per_atom": 0.48, "unenhanced_sommerfeld_coefficient_mJ_per_K2_per_mol_of_atoms": 1.12, "density_g_per_cm3": 16.5, "volume_Å3_per_atom": 18.01, "magnetic_order": "none", "formation_energy_with_spin_orbit_eV_per_atom": -0.329, "band_gap_with_spin_orbit_eV": 0.0, "states_at_fermi_level_with_spin_orbit_per_eV_per_atom": 0.47, "dimensions_of_bonding": 3, "is_polar": false, "nearest_neighbours_Å": {"Au–Au": 2.84, "Ag–Au": 2.87, "Hf–Au": 2.89}, "neighbours": {"Hf": "10 Au at 2.89 Å and 2 Ag at 3.32 Å", "Ag": "10 Au (4 at 2.87, 4 at 2.90 and 2 at 2.92 Å) and 2 Hf at 3.32 Å", "Au1": "3 Hf at 2.89 Å, 7 Au (3 at 2.89, 2 at 2.91 and 2 at 3.32 Å) and 2 Ag at 2.90 Å", "Au2": "7 Au (1 at 2.84, 4 at 2.91 and 2 at 3.32 Å), 3 Ag (2 at 2.87 and 1 at 2.92 Å) and 2 Hf at 2.89 Å"}, "lowest_mixture_of_other_formulas": [{"formula": "HfAu4", "space_group": "Pnma", "share_of_atoms": 0.556, "formation_energy_eV_per_atom": -0.433, "structure_is_by_analogy": true}, {"formula": "Ag3Au", "space_group": "Pm-3m", "share_of_atoms": 0.222, "formation_energy_eV_per_atom": -0.059, "structure_is_from": "the Materials Project"}, {"formula": "HfAu3", "space_group": "Pmmn", "share_of_atoms": 0.222, "formation_energy_eV_per_atom": -0.505, "structure_is_from": "the Materials Project"}], "energy_above_that_mixture_meV_per_atom": 51}, "structure": {"cell": {"a": 4.992, "b": 8.681, "c": 5.026, "beta": 97.07}, "sites": [["Hf", "2a", 0, 0, 0], ["Ag", "2d", 0, 0.5, 0.5], ["Au", "4g", 0, 0.3333, 0], ["Au", "4h", 0, 0.1636, 0.5]], "relaxed_in": "r²SCAN", "before_relaxation": {"source": "a calculated one from the Alexandria database", "space_group": "C2/m", "cell": {"a": 5.022, "b": 8.777, "c": 5.053, "beta": 96.42}, "sites": [["Hf", "2a", 0, 0, 0], ["Ag", "2d", 0, 0.5, 0.5], ["Au", "4g", 0, 0.3332, 0], ["Au", "4h", 0, 0.1634, 0.5]]}}, "notes_on_the_results": {"notes": ["DFT reaches this structure both by itself and after a learned potential has taken the relaxation's first steps. No distortion of lower symmetry was looked for, except any that an order of spins or orbitals brings, so the crystal may be unstable against one.", "No lower state came from starting with parallel or opposed spins."]}, "run_times": {"relaxation_and_ground_state": ["The learned potential PET-MAD, first guess at the structure, which DFT may not use (6 atoms): 11 s on 4 vCPUs (AMD EPYC).", "Our DFT code, r²SCAN single point, 7 runs (6 atoms): from 14 s (288 k-points, light settings) to 33 s (800 k-points) on 4 vCPUs (AMD EPYC), summing to 2.3 min.", "Our DFT code, r²SCAN single point, 4 runs (12 atoms, 144 k-points, spin-polarised, light settings): 11 to 17 s each on 16 vCPUs (AMD EPYC), summing to 61 s.", "Our DFT code, r²SCAN relaxation (6 atoms, 360 k-points, 8 steps): 17 s on 16 vCPUs (AMD EPYC).", "Our DFT code, r²SCAN relaxation (6 atoms, 135 k-points, 5 steps): 17 s on 4 vCPUs (AMD EPYC).", "Our DFT code, r²SCAN single point with band energies (6 atoms, 448 k-points, bands at 631 k-points): 13 s on 16 vCPUs (AMD EPYC).", "Our DFT code, r²SCAN single point with density of states (6 atoms, 192 k-points, 1,536-point k-mesh for the density of states): 14 s on 16 vCPUs (AMD EPYC).", "Our DFT code, r²SCAN+SOC single point with density of states (6 atoms, 192 k-points, 1,536-point k-mesh for the density of states): 35 s on 16 vCPUs (AMD EPYC).", "Together these used 48 vCPU-minutes."]}}